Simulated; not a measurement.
{"formula": "C24H30CdN4O10S2", "space_group": "C2", "property": "one free layer's structure and bands, and the energy to peel it off the crystal", "method": {"name": "r²SCAN+rVV10, with HSE06 for the gap that is marked so", "program": "dft", "known_error": "In our tests its exfoliation energies lay within the wide scatter of measurements for three crystals and 35% under the one measurement for a fourth, the gaps of 11 monolayers were on average a fifth narrower than tunnelling spectra give on a substrate (which itself narrows them), and the ionisation energies of three dichalcogenides were within 0.15 eV of the usual values on a substrate, so that with the narrow gaps their affinities came out 0.4 to 0.6 eV too large, while wide-gap BN's ionisation energy was 1.5 eV too small. Those tests were all without HSE06."}, "notes": ["The layers touch through hydrogen atoms and may be held by hydrogen bonds, which hold none of the crystals in our tests.", "Here k is in the reciprocal vectors of the layer's cell.", "The layer's values leave out spin–orbit coupling.", "The shortest contact between the crystal's layers is H–H.", "The layer was relaxed with about 14 Å of vacuum between its images, keeping its symmetry, and wasn't tested for distortions or unstable vibrations. Its cell is converged to about 0.3% by its stress, with any steps made between relaxations in fixed cells.", "The space group and the ground state are the bulk crystal's, as are the sizes of the errors in the later notes, though their warnings about the method hold for the layer too.", "The remaining notes are on the crystal's structure and ground state.", "The gap in r²SCAN+rVV10 is typically 20 to 30% too narrow, by our tests."], "caution": "Some of these results are doubtful; see the notes after them.", "values": {"exfoliation_energy_meV_per_Å2": 12.9, "exfoliation_energy_meV_per_atom": 9, "layer_band_gap_eV": 4.32, "layer_gap_is_direct": true, "layer_valence_top_at": "k = (0.5, 0)", "layer_conduction_bottom_at": "k = (0.5, 0)", "layer_band_gap_hse06_eV": 5.15, "layer_ionisation_energy_eV": 6.41, "layer_electron_affinity_eV": 2.09, "layer_magnetic_order": "none", "layer_thickness_between_outermost_nuclei_Å": 14.53, "layer_strain_when_freed_percent": {"least": -0.6, "greatest": -0.3}, "layer_spacing_in_the_crystal_Å": 14.11, "shortest_contact_between_layers_Å": 2.35}, "structure": {"free_layer": {"layer_group_in_its_standard_setting": "c211", "cell": {"a": 5.23, "b": 9.295, "gamma": 106.34}, "columns": ["element", "x", "y", "height_Å"], "atoms": [["N", 0.8685, 0.3226, -2.789], ["N", 0.3903, 0.7619, -1.639], ["N", 0.6284, 0.2381, 1.639], ["N", 0.5459, 0.6774, 2.789], ["H", 0.3718, 0.6654, -7.263], ["H", 0.222, 0.9201, -6.696], ["H", 0.4362, 0.1815, -5.964], ["H", 0.1721, 0.6295, -5.828], ["H", 0.485, 0.593, -5.815], ["H", 0.8192, 0.7731, -4.624], ["H", 0.0292, 0.032, -3.856], ["H", 0.4714, 0.3015, -3.257], ["H", 0.4184, 0.5456, -3.183], ["H", 0.7681, 0.5911, -3.124], ["H", 0.962, 0.2573, -2.262], ["H", 0.214, 0.7038, -2.03], ["H", 0.4065, 0.8663, -1.271], ["H", 0.3823, 0.4135, -1.029], ["H", 0.7325, 0.4723, -0.817], ["H", 0.2603, 0.5277, 0.817], ["H", 0.9688, 0.5865, 1.029], ["H", 0.5402, 0.1337, 1.271], ["H", 0.5102, 0.2962, 2.03], ["H", 0.7046, 0.7427, 2.262], ["H", 0.1771, 0.4089, 3.124], ["H", 0.8728, 0.4544, 3.183], ["H", 0.1699, 0.6985, 3.257], ["H", 0.9972, 0.9681, 3.856], ["H", 0.0461, 0.2269, 4.624], ["H", 0.8921, 0.407, 5.815], ["H", 0.5427, 0.3705, 5.828], ["H", 0.2548, 0.8185, 5.964], ["H", 0.3019, 0.0799, 6.696], ["H", 0.7064, 0.3346, 7.263], ["Cd", 0.9233, 0.0, 0.0], ["C", 0.3782, 0.6706, -6.172], ["C", 0.399, 0.9444, -6.075], ["C", 0.5047, 0.8277, -5.706], ["C", 0.5171, 0.091, -5.672], ["C", 0.7321, 0.8618, -4.899], ["C", 0.7445, 0.1213, -4.878], ["C", 0.8521, 0.0071, -4.476], ["C", 0.5895, 0.5743, -2.51], ["C", 0.5939, 0.3062, -2.365], ["C", 0.6097, 0.7182, -1.784], ["C", 0.4671, 0.1611, -1.618], ["C", 0.5726, 0.443, -1.559], ["C", 0.1296, 0.557, 1.559], ["C", 0.3061, 0.8389, 1.618], ["C", 0.8915, 0.2818, 1.784], ["C", 0.2877, 0.6938, 2.365], ["C", 0.0152, 0.4257, 2.51], ["C", 0.845, 0.9929, 4.476], ["C", 0.6232, 0.8787, 4.878], ["C", 0.8702, 0.1382, 4.899], ["C", 0.4261, 0.909, 5.672], ["C", 0.6769, 0.1723, 5.706], ["C", 0.4546, 0.0556, 6.075], ["C", 0.7076, 0.3294, 6.172], ["O", 0.785, 0.4066, -5.064], ["O", 0.1921, 0.3272, -4.591], ["O", 0.2183, 0.1348, -1.453], ["O", 0.8298, 0.7912, -1.313], ["O", 0.6056, 0.0783, -1.252], ["O", 0.5274, 0.9217, 1.252], ["O", 0.0386, 0.2088, 1.313], ["O", 0.0836, 0.8652, 1.453], ["O", 0.8649, 0.6728, 4.591], ["O", 0.3783, 0.5934, 5.064], ["S", 0.9111, 0.3069, -4.413], ["S", 0.6041, 0.6931, 4.413]], "relaxed_in": "r²SCAN+rVV10"}, "bulk_crystal": {"cell": {"a": 17.887, "b": 5.261, "c": 16.638, "beta": 122.02}, "sites": [["N", "4c", 0.0606, -0.0006, 0.8832], ["N", "4c", 0.2417, 0.6975, 0.8051], ["H", "4c", -0.0229, 0.8817, 0.5741], ["H", "4c", 0.0209, 0.9647, 0.9088], ["H", "4c", -0.0128, 0.2012, 0.3952], ["H", "4c", 0.0493, 0.4668, 0.3271], ["H", "4c", 0.0759, 0.8528, 0.8556], ["H", "4c", 0.079, 1.1264, 0.5078], ["H", "4c", 0.0957, 0.4555, 0.7786], ["H", "4c", 0.1182, 0.1306, 0.7772], ["H", "4c", 0.1527, 0.5302, 0.2733], ["H", "4c", 0.1778, 0.7671, 0.4598], ["H", "4c", 0.2163, 0.333, 0.5912], ["H", "4c", 0.2346, 0.487, 0.9434], ["H", "4c", 0.2077, 0.3231, 0.1562], ["H", "4c", 0.2415, 0.669, 0.0702], ["H", "4c", 0.2643, 0.8143, 0.2289], ["Cd", "2a", 0, 0.4132, 0], ["C", "4c", 0.045, 0.0786, 0.4324], ["C", "4c", 0.0787, 0.2388, 0.874], ["C", "4c", 0.0996, 0.3253, 0.3437], ["C", "4c", 0.1057, 0.112, 0.397], ["C", "4c", 0.1261, 0.2888, 0.8236], ["C", "4c", 0.1368, 0.8783, 0.113], ["C", "4c", 0.158, 0.3632, 0.3141], ["C", "4c", 0.172, 0.9344, 0.4189], ["C", "4c", 0.2244, 0.3419, 0.8914], ["C", "4c", 0.2247, 0.1861, 0.339], ["C", "4c", 0.2353, 0.9325, 0.1653], ["C", "4c", 0.2317, 0.9694, 0.3905], ["O", "4c", 0.059, 0.4219, 0.9075], ["O", "4c", 0.0828, 0.0572, 0.0883], ["O", "4c", 0.1179, 0.6441, 0.1009], ["O", "4c", 0.1245, 0.5744, 0.6413], ["O", "4c", 0.179, 1.0201, 0.6787], ["S", "4c", 0.1962, 0.7509, 0.6906]], "relaxed_in": "r²SCAN+rVV10", "starting_structure": "a measured one from the Crystallography Open Database"}}, "ground_state": {"method": "r²SCAN+rVV10", "program": "dft", "energy_above_hull_meV_per_atom": 188, "magnetic_order": "none"}, "notes_on_the_results": {"notes": ["Where the edges lie is less sure than the gap, since other valleys may come close.", "In HSE06, by the DFT code, at the same positions and without spin–orbit coupling, the layer's gap is 5.15 eV, direct or nearly so. The crystal's gap in HSE06 is 5.14 eV."]}, "run_times": {"this_property": ["r²SCAN+rVV10 single point, 8 runs (71 atoms): from 24 s (30 k-points) to 33 s (15 k-points, cell with vacuum) on 16 vCPUs (AMD EPYC), summing to 3.7 min.", "r²SCAN+rVV10 relaxation in a fixed cell, 5 runs (71 atoms): from 70 s (15 k-points, cell with vacuum, 10 steps) to 1.9 min (15 k-points, cell with vacuum, 15 steps) on 16 vCPUs (AMD EPYC), summing to 7.9 min.", "r²SCAN+rVV10 single point with band energies, 2 runs (71 atoms, 15 k-points, cell with vacuum): 53 s (bands at 14 k-points) and 75 s (bands at 30 k-points) on 16 vCPUs (AMD EPYC).", "HSE06 single point with band energies, 2 runs (71 atoms): 41 s (15 k-points, bands at 4 k-points) and 69 s (12 k-points, bands at 2 k-points, cell with vacuum) on 32 vCPUs (AMD EPYC).", "Together these used 4.6 vCPU-hours."]}}